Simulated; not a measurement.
{"series": "Core levels after adsorption of the compounds MCl4 on AlN(0001), with OH on three in four of the top Al atoms and H₂O on the rest", "what_changes": "the central atom M", "about": "These values are gathered from the members' own records, and the series may have further members that aren't given here. A pair of members is compared in the methods that have both. The methods disagree on it if two put it in opposite orders, each by more than any stated margin, and it's otherwise too close to tell if one is within that margin. Signs are counted likewise. A percentage is null where the mean size is within the margin. Agreement between methods doesn't show that they're right.", "quantities": [{"quantity": "shift of the named atom's line from the free molecule's, in eV", "methods_and_checks": ["Plane-wave PAW DFT in VASP 6.6.1, as the difference of total energies with and without a core hole, corrected on a surface for the hole's periodic images. Each functional takes the same structure, which r²SCAN+rVV10 in our DFT code relaxed, mostly from a learned potential's proposal. Each element's binding energies are tied to one measured line, so the functionals' agreement on their size shows little, and it's their changes between members that test them. The runs have a frozen core, and on our test molecules r²SCAN's 2p shifts of Al, Si, P and S were on average 6 to 7% larger than all-electron PySCF's, by up to 0.6 eV, and some metals' were off by as large a share or more. A small shift whose initial- and final-state parts nearly cancel can be off by a larger one. A member with unlike atoms of an element gives the sort that its note names. Unless the quantity names an element, that atom can be of another element from one member to the next, as the one that binds comes first. Outside metals each face has its own zero, its vacuum level, so a change of binding energy between faces includes that of their potentials, and spectra wouldn't show it as it stands. Members can differ in their site and coverage, and their own records have the known errors."], "members": [{"member": "SiCl4", "note": "2p3/2 of Si in SiCl4, bonded to 4 Cl, and to O of the surface; counted from free SiCl4's Si bonded to 4 Cl; its own record has a doubt; its sort is unchecked against measurements", "r²SCAN": -2.2, "HSE06": -2.19, "PBEsol": -2.23}, {"member": "ZrCl4", "note": "3d5/2 of Zr in ZrCl4, bonded to 4 Cl, and to 3 O of the surface; counted from free ZrCl4's Zr bonded to 4 Cl; its own record has a doubt; its sort is unchecked against measurements", "r²SCAN": -2.18, "HSE06": -2.17, "PBEsol": -2.24}, {"member": "HfCl4", "note": "4f7/2 of Hf in HfCl4, bonded to 4 Cl, and to 3 O of the surface; counted from free HfCl4's Hf bonded to 4 Cl; its own record has a doubt; its sort is unchecked against measurements", "r²SCAN": -2.39, "HSE06": -2.4, "PBEsol": -2.45}], "agreement": {"margin": 0.1, "all methods": {"on_each_member's_sign": {"agree": 3, "disagree": 0}, "on_each_pair's_order": {"agree": 2, "disagree": 0, "too_close_to_tell": 1}}, "HSE06 against r²SCAN": {"on_each_member's_sign": {"agree": 3, "disagree": 0}, "on_each_pair's_order": {"agree": 2, "disagree": 0, "too_close_to_tell": 1}, "mean_difference": 0.00333, "mean_absolute_difference_as_percent_of_the_mean_size": 0.4, "mean_absolute_difference_in_changes_between_members_as_percent_of_their_mean_size": 9.5}, "PBEsol against r²SCAN": {"on_each_member's_sign": {"agree": 3, "disagree": 0}, "on_each_pair's_order": {"agree": 2, "disagree": 0, "too_close_to_tell": 1}, "mean_difference": -0.05, "mean_absolute_difference_as_percent_of_the_mean_size": 2.2, "mean_absolute_difference_in_changes_between_members_as_percent_of_their_mean_size": 14.3}}}, {"quantity": "Cl 2p3/2 binding energy from the clean face's vacuum level, in eV", "methods_and_checks": ["Plane-wave PAW DFT in VASP 6.6.1, as the difference of total energies with and without a core hole, corrected on a surface for the hole's periodic images. Each functional takes the same structure, which r²SCAN+rVV10 in our DFT code relaxed, mostly from a learned potential's proposal. Each element's binding energies are tied to one measured line, so the functionals' agreement on their size shows little, and it's their changes between members that test them. The runs have a frozen core, and on our test molecules r²SCAN's 2p shifts of Al, Si, P and S were on average 6 to 7% larger than all-electron PySCF's, by up to 0.6 eV, and some metals' were off by as large a share or more. A small shift whose initial- and final-state parts nearly cancel can be off by a larger one. A member with unlike atoms of an element gives the sort that its note names. Unless the quantity names an element, that atom can be of another element from one member to the next, as the one that binds comes first. Outside metals each face has its own zero, its vacuum level, so a change of binding energy between faces includes that of their potentials, and spectra wouldn't show it as it stands. Members can differ in their site and coverage, and their own records have the known errors."], "members": [{"member": "SiCl4", "note": "2p3/2 of Cl in SiCl4, bonded to Si; the mean of 2 at 203.32 and 2 at 204.20 in r²SCAN; its own record has a doubt; its sort is unchecked against measurements", "r²SCAN": 203.76, "HSE06": 203.74, "PBEsol": 203.79}, {"member": "ZrCl4", "note": "2p3/2 of Cl in ZrCl4, bonded to Zr; its own record has a doubt; its sort is unchecked against measurements", "r²SCAN": 202.72, "HSE06": 202.72, "PBEsol": 202.79}, {"member": "HfCl4", "note": "2p3/2 of Cl in HfCl4, bonded to Hf; its own record has a doubt; its sort is unchecked against measurements", "r²SCAN": 202.51, "HSE06": 202.49, "PBEsol": 202.62}], "agreement": {"margin": 0.1, "all methods": {"on_each_member's_sign": {"agree": 3, "disagree": 0}, "on_each_pair's_order": {"agree": 3, "disagree": 0}}, "HSE06 against r²SCAN": {"on_each_member's_sign": {"agree": 3, "disagree": 0}, "on_each_pair's_order": {"agree": 3, "disagree": 0}, "mean_difference": -0.0133, "mean_absolute_difference_as_percent_of_the_mean_size": 0.0, "mean_absolute_difference_in_changes_between_members_as_percent_of_their_mean_size": 1.6}, "PBEsol against r²SCAN": {"on_each_member's_sign": {"agree": 3, "disagree": 0}, "on_each_pair's_order": {"agree": 3, "disagree": 0}, "mean_difference": 0.07, "mean_absolute_difference_as_percent_of_the_mean_size": 0.0, "mean_absolute_difference_in_changes_between_members_as_percent_of_their_mean_size": 6.4}}}]}